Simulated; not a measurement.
{"formula": "Li5PuSe4", "space_group": "Immm", "property": "magnetic ground state among collinear orders", "method": {"name": "r²SCAN", "program": "dft", "known_error": "On compounds of Ce, Yb and the actinides in our tests, it told rightly whether a magnet has a net moment or is an antiferromagnet in 29 of 41, and gave moments to 30 of 43 that have no magnetic order."}, "notes": ["The moments are spins alone, and a site's is that within a sphere whose radius is about 0.4 of its atom's shortest bond.", "The values with spin–orbit coupling rest on a further run, with no atom moved and the spins started along c. All the others leave it out. A small change in an actinide's spin doesn't show that the coupling matters little.", "A partly filled 5f shell has several states in r²SCAN, and a calculation can end in one that is up to 0.1 eV per atom above the lowest, with another gap and another ranking of the magnetic orders.", "The moments on plutonium are the spins alone, without the orbital moment, which opposes the spin and is usually as large or larger. The real moments on plutonium, and their order, may be quite different, or they may vanish. With five 5f electrons plutonium's real moment is about 1 μB at most, and with six it is zero, so a larger spin here doesn't mean a larger real moment.", "r²SCAN puts the filled 5f levels of plutonium too high and the empty ones too low, so the real gap may be much wider than r²SCAN's.", "With spin–orbit coupling a gap in r²SCAN is usually too narrow, so it needn't be nearer the real one than the gap without."], "caution": "Some of these results are doubtful; see the notes after them.", "structure": {"cell": {"a": 4.162, "b": 7.476, "c": 14.02}, "sites": [["Li", "2a", 0, 0, 0], ["Li", "8l", 0, 0.2078, 0.3201], ["Pu", "2d", 0.5, 0, 0.5], ["Se", "4h", 0, 0.2675, 0.5], ["Se", "4j", 0.5, 0, 0.2872]], "relaxed_in": "r²SCAN", "starting_structure": "a calculated one from the Alexandria database"}, "values": {"magnetic_order": "antiferromagnetic", "kind_of_order_is_decided_in_this_method": true, "net_moment_μB_per_formula_unit": 0.0, "site_moments_μB": {"Pu": [4.8, -4.8]}, "with_spin_orbit": {"sizes_of_spin_moments_μB": {"Pu": 4.61}}, "without_it_on_the_same_k_points": {"sizes_of_spin_moments_μB": {"Pu": 4.8}}, "list_of_orders": [{"order": "the ground state's order (spins opposed in all of the Pu–Pu pairs at 4.16 Å, all at 7.48 Å and half at 8.21 Å)", "energy_meV_per_magnetic_atom": -6.3}, {"order": "spins opposed in all of the Pu–Pu pairs at 4.16 Å, none at 7.48 Å and half at 8.21 Å", "energy_meV_per_magnetic_atom": -4.2}, {"order": "spins opposed in none of the Pu–Pu pairs at 4.16 Å, all at 7.48 Å and half at 8.21 Å", "energy_meV_per_magnetic_atom": -1.9}, {"order": "parallel spins", "energy_meV_per_magnetic_atom": 0}]}, "ground_state": {"method": "r²SCAN", "program": "dft", "energy_above_hull_meV_per_atom": 39}, "notes_on_the_results": {"notes": ["By their coarse meshes of k-points, the list's energies can be several meV off.", "Spins are opposed in all of the Pu–Pu pairs at 4.16 Å. The spins form alternating (110) layers, 3.6 Å apart.", "This is the lowest state found from five collinear starts. The list's distances and energies, per Pu, are from rougher runs with fewer k-points, on the structure relaxed from parallel spins. With the full k-points, and relaxed only where that promised a gain, this state lies 5.2 meV per Pu below parallel spins. Relaxing this order promised next to no gain, so its structure is the one to which the parallel start relaxed. The list leaves out further states, from +0.2 up."]}}